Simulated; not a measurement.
{"formula": "TlBiP2S6", "space_group": "P2_1", "property": "elastic stiffness", "method": {"name": "r²SCAN, from the stresses under strains of about 1% with the atoms relaxed, at 0 K", "program": "dft", "known_error": "In our tests of r²SCAN on semiconductors and insulators without moments, the bulk modulus was typically 6% from the measured one (167 crystals), and the shear modulus 4%, mostly too high (57)."}, "notes": ["The constants are the independent ones, in Voigt's notation, with x along a and y in the plane of a and b.", "The first three moduli are a polycrystal's, as Hill's means of Reuss's and Voigt's bounds, and they give the sound speeds and the Debye temperature. The hydrostatic bulk modulus is a single crystal's, in the limit of zero pressure. The minimum conductivity is Cahill's estimate of what vibrations alone would carry in the same solid fully disordered, at high temperature, and isn't the crystal's.", "An elastically stable crystal can still have unstable vibrations.", "The values leave out spin–orbit coupling.", "The remaining notes are on the crystal's structure and ground state.", "Without spin–orbit coupling, the gap in r²SCAN of a compound of Pb, Bi or Po can be far wider than the real one, as it is in PbTe and Bi₂Te₃.", "With spin–orbit coupling a gap in r²SCAN is usually too narrow, so it needn't be nearer the real one than the gap without."], "values": {"bulk_modulus_GPa": 18.0, "shear_modulus_GPa": 9.6, "young_modulus_GPa": 24.5, "poisson_ratio": 0.27, "elastically_stable": true, "elastic_constants_GPa": {"C11": 37.0, "C12": 10.4, "C13": 14.3, "C22": 21.0, "C23": 15.0, "C33": 30.7, "C44": 14.9, "C55": 10.6, "C66": 9.9, "C15": 0.8, "C25": 0.8, "C35": 3.7, "C46": 1.4}, "density_g_per_cm3": 4.44, "hydrostatic_bulk_modulus_GPa": 17.3, "bulk_modulus_bounds_GPa": [17.3, 18.7], "shear_modulus_bounds_GPa": [8.9, 10.3], "universal_anisotropy_index": 0.92, "bulk_over_shear_modulus": 1.87, "young_moduli_along_x_y_z_GPa": [29.4, 13.2, 17.6], "linear_compressibilities_along_x_y_z_per_TPa": [13.6, 33.5, 10.8], "longitudinal_sound_speed_km_per_s": 2.63, "transverse_sound_speed_km_per_s": 1.47, "mean_sound_speed_km_per_s": 1.64, "debye_temperature_K": 167, "minimum_lattice_thermal_conductivity_W_per_m_K": 0.36}, "structure": {"cell": {"a": 6.684, "b": 7.519, "c": 9.936, "beta": 91.58}, "sites": [["Tl", "2a", 0.1944, 0, 0.0021], ["Bi", "2a", 0.2924, 0.2601, 0.4838], ["P", "2a", 0.1895, 0.7151, 0.3272], ["P", "2a", 0.3004, 0.4904, 0.2006], ["S", "2a", 0.071, 0.3017, 0.7521], ["S", "2a", 0.0903, 0.3001, 0.2304], ["S", "2a", 0.1546, 0.601, 0.5143], ["S", "2a", 0.3309, 0.5732, 0.0143], ["S", "2a", 0.411, 0.9034, 0.328], ["S", "2a", 0.4473, 0.9111, 0.692]], "relaxed_in": "r²SCAN", "starting_structure": "a measured one from the Crystallography Open Database"}, "ground_state": {"method": "r²SCAN", "program": "dft", "energy_above_hull_meV_per_atom": 0, "magnetic_order": "none"}, "run_times": {"this_property": ["r²SCAN relaxation in a fixed cell for the elastic constants, 9 runs (20 atoms, 36 k-points): from 10 s (1 step) to 66 s (9 steps) on 16 vCPUs (AMD EPYC), summing to 7.2 min."]}}